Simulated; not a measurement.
{"formula": "Cs2AgI3", "space_group": "Pnma", "property": "dielectric response", "method": {"name": "r²SCAN perturbation theory for the field, and r²SCAN+rVV10 finite displacements for the vibrations, at 0 K", "program": "dft", "known_error": "In our tests against measurements, in r²SCAN, electronic permittivities under 5, in transition metals' compounds, were typically 10% off (4 crystals), and static ones under 20 were 4% off (85, mostly measured at room temperature)."}, "notes": ["The indices and the reflectance, at normal incidence, hold well below the gap and above the vibrations, and the polarisability is by Clausius and Mossotti's relation. A single permittivity is a mean over directions, and the single index and the reflectance follow from the mean electronic permittivity. The principal indices are listed lowest first, and the birefringence is their spread.", "Tensors have x along a and y in the plane of a and b, and a Born tensor is that of the atom at its site's listed position, with a row for each direction of the field. An element's sites are numbered in the structure's order.", "The listed frequencies are harmonic, at Γ and transverse, with each degenerate set given once. Stability away from Γ wasn't calculated.", "The values leave out spin–orbit coupling.", "The remaining notes are on the crystal's structure and ground state.", "r²SCAN+rVV10 puts Cu's and Ag's filled d levels too high, so such a compound's gap is typically 1 to 2 eV too narrow, and can close.", "With spin–orbit coupling a gap in r²SCAN+rVV10 is usually too narrow, so it needn't be nearer the real one than the gap without."], "caution": "Some of these results are doubtful; see the notes after them.", "structure": {"cell": {"a": 14.504, "b": 4.909, "c": 15.224}, "sites": [["Cs", "4c", 0.0151, 0.25, 0.1773], ["Cs", "4c", 0.1783, 0.25, 0.5185], ["Ag", "4c", 0.2565, 0.25, 0.8082], ["I", "4c", 0.1314, 0.25, 0.9517], ["I", "4c", 0.2771, 0.25, 0.2132], ["I", "4c", 0.4435, 0.25, 0.8645]], "relaxed_in": "r²SCAN+rVV10", "starting_structure": "a measured one from the Crystallography Open Database"}, "values": {"static_permittivity": 5.41, "electronic_permittivity": 3.34, "ionic_permittivity": 2.07, "refractive_index": 1.83, "principal_refractive_indices": [1.808, 1.828, 1.844], "birefringence": 0.035, "reflectance_below_the_gap": 0.086, "electronic_polarisability_Å3_per_formula_unit": 28.3, "static_permittivity_tensor": [[5.19, 0, 0], [0, 5.66, 0], [0, 0, 5.37]], "electronic_permittivity_tensor": [[3.34, 0, 0], [0, 3.4, 0], [0, 0, 3.27]], "born_charges_e": [{"site": "Cs1", "mean": 1.24, "tensor": [[1.39, 0, 0.15], [0, 1.07, 0], [0.14, 0, 1.26]]}, {"site": "Cs2", "mean": 1.27, "tensor": [[1.16, 0, -0.09], [0, 1.26, 0], [-0.05, 0, 1.39]]}, {"site": "Ag", "mean": 1.08, "tensor": [[1.07, 0, -0.01], [0, 1.3, 0], [-0.06, 0, 0.87]]}, {"site": "I1", "mean": -1.18, "tensor": [[-1.26, 0, 0.13], [0, -1.0, 0], [0.13, 0, -1.3]]}, {"site": "I2", "mean": -1.23, "tensor": [[-0.95, 0, 0.06], [0, -1.63, 0], [0.03, 0, -1.1]]}, {"site": "I3", "mean": -1.18, "tensor": [[-1.43, 0, -0.08], [0, -1.0, 0], [0, 0, -1.12]]}], "infrared_active_frequencies_cm-1": [24, 25, 31, 36, 40, 44, 46, 48, 51, 53, 59, 60, 61, 65, 69, 72, 74, 75, 79, 80, 84, 86, 97, 105, 108, 112, 113], "permittivity_that_each_adds": [0.01, 0.0, 0.01, 0.01, 0.0, 0.01, 0.04, 0.01, 0.0, 0.0, 0.06, 0.07, 0.0, 0.09, 0.55, 0.03, 0.03, 0.0, 0.39, 0.36, 0.0, 0.0, 0.19, 0.04, 0.05, 0.0, 0.08], "other_optical_frequencies_cm-1": [18, 20, 20, 26, 27, 27, 28, 28, 29, 34, 35, 37, 39, 40, 40, 42, 50, 51, 52, 54, 60, 63, 64, 65, 65, 65, 67, 67, 69, 75, 78, 80, 81, 84, 90, 97, 98, 98, 106, 108, 115, 116], "highest_polar_longitudinal_frequency_cm-1": 120}, "ground_state": {"method": "r²SCAN+rVV10", "program": "dft", "energy_above_hull_meV_per_atom": 0, "magnetic_order": "none"}, "notes_on_the_results": {"notes": ["Of the 2.07 that the ions add to the mean permittivity, 0.55 comes from the vibration at 69 cm⁻¹ (kinetic energy 52% Cs and 48% I), 0.39 from that at 79 cm⁻¹ (48% I, 38% Cs and 14% Ag) and 0.36 from that at 80 cm⁻¹ (51% I and 47% Cs). The polar vibrations' mean frequency, weighted by what each adds and taken over inverse squares, is 75 cm⁻¹. That leaves out those under 48 cm⁻¹, which together add only 0.09.", "The lowest optical vibration's kinetic energy is 51% I and 48% Cs, and the highest one's 53% I and 45% Ag.", "The lowest frequency is too near zero to tell whether the crystal would distort, since for such a vibration a real one under 20 cm⁻¹ can't be told from an imaginary one.", "The structure's symmetry forbids piezoelectricity.", "The remaining notes are on the crystal's structure and ground state.", "The ground state's band edges weren't searched for again with spin–orbit coupling, so its gap with that may be too wide."]}, "run_times": {"this_property": ["r²SCAN+rVV10 finite-difference Γ-point phonons with their ground state (24 atoms, 12 k-points): 3.8 min on 16 vCPUs (AMD EPYC).", "r²SCAN DFPT permittivity and Born charges with their ground state (24 atoms, 12 k-points, further k-points of its own for the field's response): 6.3 min on 16 vCPUs (Intel Xeon).", "Together these used 2.7 vCPU-hours."]}}